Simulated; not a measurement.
{"formula": "Al2Si4O11", "space_group": "P-1", "property": "infrared spectrum", "method": {"name": "r²SCAN+rVV10, from the harmonic vibrations at Γ and the Born charges, with the response to a field in r²SCAN", "program": "dft", "known_error": "In our tests of r²SCAN on 200 measured infrared and Raman lines of 41 crystals, half of the frequencies were within 1.6% and nine in ten within 7%, soft ones worst, but no intensity was compared with a measurement."}, "notes": ["By symmetry, the optical modes are 24Ag, seen in Raman spectra alone; and 24Au, seen in infrared spectra alone.", "The lines are at their harmonic, transverse frequencies. Stability away from Γ wasn't calculated. Only some are described one by one, mostly the strongest. Intensities are areas, averaged over directions and for a mole of the formula as it's written. A relative one has the largest as 100, and is null where symmetry forbids the line. Only the main shares of the kinetic energy are given. A line with no motion named may still stretch bonds.", "The remaining notes are on the crystal's structure and ground state.", "The gap in r²SCAN+rVV10 is typically 20 to 30% too narrow, by our tests."], "caution": "Some of these results are doubtful; see the notes after them.", "structure": {"cell": {"a": 5.181, "b": 5.188, "c": 9.363, "alpha": 85.86, "beta": 79.26, "gamma": 61.36}, "sites": [["Al", "2i", 0.1879, 0.1873, -0.0002], ["Si", "2i", 0.2325, 0.5103, 0.7021], ["Si", "2i", 0.4128, 0.137, 0.2993], ["O", "1a", 0, 0, 0], ["O", "2i", 0.0612, 0.2811, 0.3687], ["O", "2i", 0.1163, 0.4895, 0.8749], ["O", "2i", 0.3998, 0.1813, 0.6319], ["O", "2i", 0.4612, 0.6431, 0.6755], ["O", "2i", 0.449, 0.0757, 0.1259]], "relaxed_in": "r²SCAN+rVV10", "starting_structure": "a measured one from the Crystallography Open Database"}, "values": {"infrared_active_lines": 24, "strongest_line_cm-1": 1033, "its_intensity_km_per_mol": 2520, "total_intensity_km_per_mol": 12799, "highest_polar_longitudinal_frequency_cm-1": 1253, "lines": [{"frequency_cm-1": 80, "symmetry": "Au", "relative_intensity": 0, "raman_active": false, "kinetic_energy": "O 96%"}, {"frequency_cm-1": 446, "symmetry": "Au", "relative_intensity": 37, "raman_active": false, "kinetic_energy": "O 50%, Al 42%"}, {"frequency_cm-1": 480, "symmetry": "Au", "relative_intensity": 27, "raman_active": false, "kinetic_energy": "O 67%, Si 20%"}, {"frequency_cm-1": 568, "symmetry": "Au", "relative_intensity": 41, "raman_active": false, "kinetic_energy": "O 78%, Al 18%", "motion": "stretches Al–O"}, {"frequency_cm-1": 940, "symmetry": "Au", "relative_intensity": 87, "raman_active": false, "kinetic_energy": "O 72%, Si 23%", "motion": "stretches Si–O and Al–O"}, {"frequency_cm-1": 1033, "symmetry": "Au", "relative_intensity": 100, "raman_active": false, "kinetic_energy": "O 72%, Si 28%", "motion": "stretches Si–O"}, {"frequency_cm-1": 1050, "symmetry": "Au", "relative_intensity": 61, "raman_active": false, "kinetic_energy": "O 81%, Si 19%", "motion": "stretches Si–O"}, {"frequency_cm-1": 1099, "symmetry": "Au", "relative_intensity": 32, "raman_active": false, "kinetic_energy": "O 80%, Al 20%", "motion": "stretches Al–O"}, {"frequency_cm-1": 1133, "symmetry": "Au", "relative_intensity": 42, "raman_active": false, "kinetic_energy": "O 88%", "motion": "stretches Si–O"}, {"frequency_cm-1": 1136, "symmetry": "Ag", "relative_intensity": null, "raman_active": true, "kinetic_energy": "O 87%", "motion": "stretches Si–O"}], "all_absorbing_lines_cm-1": [80, 137, 170, 209, 219, 306, 351, 356, 405, 419, 432, 446, 480, 568, 655, 730, 795, 836, 871, 940, 1033, 1050, 1099, 1133], "their_relative_intensities": [1, 1, 0, 0, 0, 12, 0, 2, 18, 3, 11, 37, 27, 41, 4, 6, 14, 3, 6, 87, 100, 61, 32, 42]}, "ground_state": {"method": "r²SCAN+rVV10", "program": "dft", "energy_above_hull_meV_per_atom": 55, "magnetic_order": "none"}, "notes_on_the_results": {"notes": ["The second strongest line, at 940 cm⁻¹, is 87% as strong as the strongest, so a small error could make them change places.", "The Born charges, as means over directions and each element's atoms, are 2.71 for Al, 3.29 for Si and −1.69 for O."]}, "run_times": {"this_property": ["r²SCAN+rVV10 finite-difference Γ-point phonons with their ground state (17 atoms, 60 k-points): 28 min on 16 vCPUs (AMD EPYC).", "r²SCAN DFPT permittivity and Born charges with their ground state (17 atoms, 60 k-points): 35 s on 16 vCPUs (AMD EPYC).", "Together these used 7.5 vCPU-hours."]}}